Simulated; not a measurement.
{"formula": "ScRuRhSb", "space_group": "F-43m", "property": "a calculation that gave no result", "of": {"calculation": "magnetocrystalline anisotropy", "settings": {"functional": "r2SCAN", "self-consistent": false}}, "method": {"name": "magnetocrystalline anisotropy, for the crystal as relaxed in r²SCAN", "program": "dft"}, "notes": ["The remaining notes are on the crystal's structure and ground state.", "The magnetic orders were compared without spin–orbit coupling, which is strong on Ru, and can change which is lowest.", "r²SCAN can give a metal moments that are too large, or that the real one lacks, and can choose the wrong order."], "structure": {"cell": {"a": 6.395}, "sites": [["Sc", "4a", 0, 0, 0], ["Ru", "4c", 0.25, 0.25, 0.25], ["Rh", "4d", 0.75, 0.75, 0.75], ["Sb", "4b", 0.5, 0.5, 0.5]], "relaxed_in": "r²SCAN", "starting_structure": "a calculated one from the Alexandria database"}, "ground_state": {"method": "r²SCAN", "program": "dft", "energy_above_hull_meV_per_atom": 87, "magnetic_order": "ferromagnetic"}, "notes_on_the_results": {"notes": ["No orbital moments are given, since the spins' response to spin–orbit coupling could not be solved. By its cubic symmetry the crystal has no anisotropy of second order."]}, "run_times": {"this_calculation": ["r²SCAN single point with force-theorem magnetic anisotropy, stopped by an error (4 atoms, 8×8×8 k-mesh, spin-polarised): 11 s on 16 vCPUs (AMD EPYC)."]}}